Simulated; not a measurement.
{"formula": "BaAu2AlSe4", "space_group": "I222", "property": "electric field gradients and quadrupole couplings", "method": {"name": "r²SCAN+rVV10", "program": "dft", "known_error": "These runs use's own PAW data, which differ from the ground state's."}, "notes": ["The gradients are for atoms at rest. Vzz is the tensor's principal value of largest size. A coupling is the size of eQVzz/h, for the isotope's tabulated quadrupole moment Q (Stone, IAEA, INDC(NDS)-0833, 2021).", "Spin–orbit coupling is left out, which can move the gradients at and beside Au. In our tests it moved some heavy elements' by next to nothing, and Bi's in Bi₂Se₃ by over half."], "caution": "Some of these results are doubtful; see the notes after them.", "structure": {"cell": {"a": 6.915, "b": 7.206, "c": 8.251}, "sites": [["Ba", "2a", 0, 0, 0], ["Au", "4j", 0, 0.5, 0.1698], ["Al", "2c", 0, 0, 0.5], ["Se", "8k", 0.2003, 0.1949, 0.6643]], "relaxed_in": "r²SCAN+rVV10", "starting_structure": "a calculated one from the Alexandria database"}, "values": {"sites": {"Ba": {"Vzz_1e21_V_per_m2": 1.47, "asymmetry": 0.91, "isotope": "137Ba", "quadrupole_coupling_size_MHz": 8.37, "highest_NQR_line_MHz": 4.73}, "Au": {"Vzz_1e21_V_per_m2": -21.8, "asymmetry": 0.12, "Vzz_axis": "towards a neighbouring Se", "isotope": "197Au", "quadrupole_coupling_size_MHz": 289, "highest_NQR_line_MHz": 145}, "Al": {"Vzz_1e21_V_per_m2": 0.28, "asymmetry": 0.76, "isotope": "27Al", "quadrupole_coupling_size_MHz": 0.988, "highest_NQR_line_MHz": 0.272}, "Se": {"Vzz_1e21_V_per_m2": -25.5, "asymmetry": 0.96}}}, "ground_state": {"method": "r²SCAN+rVV10", "program": "dft", "energy_above_hull_meV_per_atom": 57, "magnetic_order": "none"}, "notes_on_the_results": {"notes": ["Among the atoms of Au, Vzz lies along 2 different directions.", "By Löwdin's projections in the DFT code, Au's d orbitals hold 9.66 electrons, and dxy + dx²−y² − (dxz + dyz)/2 − dz² is +0.22, with z along the axis of Vzz. These counts move charge from anions to cations, so they compare only between sites with like neighbours, and to about 0.03 electron. A positive imbalance makes Vzz more positive, but uneven p orbitals, which aren't counted, often outweigh it.", "The gradient at Au is less sure than the known error says. Those of linear gold(I) were 11 to 38% too small, and those of square-planar gold(III) up to 1.9 mm/s off, most of all where the measured one is near zero.", "At Ba, Al and Se, a coarser mesh of k-points may change the gradient by up to a quarter, or by 0.04 × 10²¹ V/m² where it is small.", "Where the asymmetry is near 1, Vzz's sign and axis say little."]}, "run_times": {"this_property": ["r²SCAN+rVV10 single point with electric field gradients (8 atoms, 2,000 k-points): 2.9 min on 4 vCPUs (Intel Xeon).", "r²SCAN+rVV10 single point with electric field gradients on a coarser k-mesh as a check (8 atoms, 10×10×10 k-mesh): 2.5 min on 4 vCPUs (Intel Xeon).", "r²SCAN+rVV10 single point (8 atoms, 432 k-points): 49 s on 4 vCPUs (AMD EPYC).", "Together these used 25 vCPU-minutes."]}}